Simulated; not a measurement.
{"formula": "La5Cu6O4S7", "space_group": "Imma", "property": "orbital make-up of the electronic states", "method": {"name": "r²SCAN, with Löwdin's projections of the states", "program": "our DFT code", "known_error": "In our tests on 61 crystals, our DFT code and VASP agreed within 0.05 eV on a centre and 1 point on a share nine times in ten, but another choice of orbitals often changes a share by 10 to 60% of itself, and typically moves a centre by 0.1 eV, or by 0.3 for an early metal's d and 0.7 for a metal's p."}, "notes": ["Our DFT code projects the states on free atoms' orbitals, made orthogonal by Löwdin's method, and our own script averages over energy, so counts and shares are approximate.", "A shell's centre is the mean energy of the middle 80% of its filled states, over all its element's atoms, and its marks are the means around their 10% and 90% points. Its count includes its share of the bonds, so a formally empty shell has one too.", "What a shell has below the lowest energy that is counted, as in the 2s bands of N, O and F, is left out, so its count can be short.", "Energies are from the Fermi level, and states are counted down to −12 eV. A shell may have gaps between its marks, so its centre is a mean and needn't be a level. Weight in a distant band can pull a mark far out, and the centre too.", "Densities of states are of both spins, and are converged to about 5%, except beside narrow peaks and in dips. Those at the Fermi level are averaged over about 0.1 eV, so beside a steep edge they take in its tail.", "The rest of the states lies in shells that aren't named, such as most elements' outer s, or in no orbital, as between the atoms. Most metals' empty p shells aren't projected on, so their neighbours' counts and shares take in part of that weight.", "The d shell of La is wide enough to take in part of the neighbours' states, so its weight in the filled states and at the Fermi level can be too high.", "The f shell of La is empty in the free atom, so its count is mixed in from other states, and its weight in the filled states and at the Fermi level depends much on the projection.", "The remaining notes are on the crystal's structure and ground state.", "r²SCAN binds monovalent Cu in oxides too weakly against divalent Cu and the metal, by about 0.1 eV for each Cu atom in our test against measurement. So it makes Cu₂O unstable against CuO and Cu, though the real one is stable."], "structure": {"cell": {"a": 5.646, "b": 15.613, "c": 17.632}, "sites": [["La", "4e", 0, 0.25, 0.6792], ["La", "8h", 0, 0.0668, 0.8208], ["La", "8h", 0, 0.1099, 0.331], ["Cu", "8f", 0.2461, 0, 0], ["Cu", "16j", 0.2338, 0.1649, 0.9887], ["O", "8g", 0.25, 0.0313, 0.25], ["O", "8g", 0.25, 0.6568, 0.25], ["S", "4c", 0.25, 0.25, 0.25], ["S", "4e", 0, 0.25, 0.4454], ["S", "4e", 0, 0.25, 0.9055], ["S", "8h", 0, 0.0735, 0.5869], ["S", "8h", 0, 0.0898, 0.076]], "relaxed_in": "r²SCAN", "starting_structure": "a calculated one from the Materials Project"}, "values": {"filled_shells": {"La 5d": {"electrons_per_atom": 1.3, "centre_eV": -3.78, "lower_mark_eV": -5.2, "upper_mark_eV": -1.5}, "La 4f": {"electrons_per_atom": 0.2, "centre_eV": -2.74, "lower_mark_eV": -4.2, "upper_mark_eV": -0.6}, "Cu 3d": {"electrons_per_atom": 9.7, "centre_eV": -2.13, "lower_mark_eV": -4.0, "upper_mark_eV": -0.7}, "O 2p": {"electrons_per_atom": 4.7, "centre_eV": -3.49, "lower_mark_eV": -4.4, "upper_mark_eV": -2.6}, "S 3p": {"electrons_per_atom": 4.8, "centre_eV": -3.59, "lower_mark_eV": -5.6, "upper_mark_eV": -0.6}}, "states_at_the_fermi_level_per_eV_per_atom": 0.23, "mean_states_per_eV_per_atom_in_ranges_from_the_fermi_level": {"−1.5 to 0 eV": 0.71, "−0.3 to 0 eV": 0.38, "0 to 0.3 eV": 0.077, "0 to 1.5 eV": 0.026}, "shares_at_the_fermi_level_percent": {"S 3p": 50, "Cu 3d": 43, "La 5d": 2, "La 4f": 2, "O 2p": 1, "the rest": 2}, "states_at_the_fermi_level_per_eV_per_atom_of_its_element": {"La 5d": 0.025, "La 4f": 0.017, "Cu 3d": 0.36, "O 2p": 0.016, "S 3p": 0.36}}, "ground_state": {"method": "r²SCAN", "program": "our DFT code", "energy_above_hull_meV_per_atom": 10, "magnetic_order": "none"}, "notes_on_the_results": {"notes": ["Within 1.5 eV of the Fermi level the density of states, per eV and atom and averaged over about 0.1 eV, is highest (1.14) at −0.70 eV. It stays above half of that from −1.23 to −0.28 eV. Within 1.5 eV of the Fermi level it is lowest (0.011) at +0.40 eV.", "The remaining notes are on the crystal's structure and ground state.", "The crystal's relaxation began in space group Ima2 with 44 atoms in the primitive cell, and ended within 0.03 Å of the higher symmetry of space group Imma.", "The ground state's Fermi level lies about 1.9 eV below a gap of about 0.4 eV, with 2 holes between them for every 44 atoms."]}, "run_times": {"this_property": ["Our DFT code, r²SCAN single point with density of states (44 atoms, 7×7×7 k-mesh, 13×13×13 k-mesh for the density of states): 14 min on 16 vCPUs (AMD EPYC)."]}}